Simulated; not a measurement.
{"formula": "C7H7ClCuNO", "space_group": "P2_1/c", "property": "orbital make-up of the electronic states", "method": {"name": "r²SCAN+rVV10, with Löwdin's projections of the states", "program": "our DFT code", "known_error": "In our tests on 61 crystals, our DFT code and VASP agreed within 0.05 eV on a centre and 1 point on a share nine times in ten, but another choice of orbitals often changes a share by 10 to 60% of itself, and typically moves a centre by 0.1 eV, or by 0.3 for an early metal's d and 0.7 for a metal's p."}, "notes": ["Our DFT code projects the states on free atoms' orbitals, made orthogonal by Löwdin's method, and our own script averages over energy, so counts and shares are approximate.", "A shell's centre is the mean energy of the middle 80% of its filled states, over all its element's atoms, and its marks are the means around their 10% and 90% points. Its count includes its share of the bonds, so a formally empty shell has one too.", "What a shell has below the lowest energy that is counted, as in the 2s bands of N, O and F, is left out, so its count can be short.", "Energies are from the valence-band top, and states are counted down to −12 eV. A shell may have gaps between its marks, so its centre is a mean and needn't be a level. Weight in a distant band can pull a mark far out, and the centre too.", "The shares of the highest filled and the lowest empty state are means over any states that are degenerate with them. Those within 0.3 eV can differ, since a flatter band nearby can outweigh that state.", "The rest of the states lies in shells that aren't named, such as most elements' outer s, or in no orbital, as between the atoms. Most metals' empty p shells aren't projected on, so their neighbours' counts and shares take in part of that weight.", "The remaining notes are on the crystal's structure and ground state.", "r²SCAN binds monovalent Cu in halides too weakly against divalent Cu and the metal, by 0.3 to 0.5 eV for each Cu atom in our tests against measurement. So it makes the real CuCl, CuBr and CuI unstable, and halides with less Cu too stable.", "r²SCAN+rVV10 puts Cu's and Ag's filled d levels too high, so such a compound's gap is typically 0.6 to 1.1 eV too narrow, and can close."], "structure": {"cell": {"a": 3.687, "b": 15.822, "c": 12.886, "beta": 97.55}, "sites": [["N", "4e", 0.2016, 0.1579, 0.0963], ["H", "4e", 0.0563, 0.7305, 0.5249], ["H", "4e", 0.1381, 0.1477, 0.7752], ["H", "4e", 0.2097, 0.0237, 0.6302], ["H", "4e", 0.1555, 0.5412, 0.7985], ["H", "4e", 0.2344, 0.0122, 0.4218], ["H", "4e", 0.4137, 0.2166, 0.3477], ["H", "4e", 0.4488, 0.0955, 0.2276], ["Cu", "4e", 0.2462, 0.0615, 0.0031], ["C", "4e", 0.0179, 0.1983, 0.6186], ["C", "4e", 0.0465, 0.2298, 0.0579], ["C", "4e", 0.0824, 0.5382, 0.8781], ["C", "4e", 0.1535, 0.6211, 0.933], ["C", "4e", 0.1543, 0.2018, 0.7247], ["C", "4e", 0.3076, 0.2232, 0.2656], ["C", "4e", 0.3279, 0.155, 0.1993], ["O", "4e", 0.3435, 0.6266, 0.0179], ["Cl", "4e", 0.3251, 0.5608, 0.6118]], "relaxed_in": "r²SCAN+rVV10", "starting_structure": "a measured one from the Crystallography Open Database"}, "values": {"filled_shells": {"N 2p": {"electrons_per_atom": 3.2, "centre_eV": -5.93, "lower_mark_eV": -9.1, "upper_mark_eV": -3.2}, "H 1s": {"electrons_per_atom": 0.6, "centre_eV": -6.9, "lower_mark_eV": -9.8, "upper_mark_eV": -4.9}, "Cu 3d": {"electrons_per_atom": 9.8, "centre_eV": -0.94, "lower_mark_eV": -3.1, "upper_mark_eV": -0.1}, "C 2p": {"electrons_per_atom": 2.5, "centre_eV": -6.4, "lower_mark_eV": -9.5, "upper_mark_eV": -3.2}, "O 2p": {"electrons_per_atom": 4.6, "centre_eV": -5.08, "lower_mark_eV": -8.4, "upper_mark_eV": -2.2}, "Cl 3p": {"electrons_per_atom": 5.6, "centre_eV": -4.31, "lower_mark_eV": -5.6, "upper_mark_eV": -1.5}}, "shares_within_0.3_eV_of_the_valence_band_top_percent": {"Cu 3d": 77, "Cl 3p": 14, "N 2p": 4, "C 2p": 1, "the rest": 3}, "shares_within_0.3_eV_of_the_conduction_band_bottom_percent": {"C 2p": 74, "O 2p": 16, "N 2p": 3, "H 1s": 3, "Cu 3d": 1, "the rest": 4}, "shares_of_the_highest_filled_state_percent": {"Cu 3d": 76, "Cl 3p": 11, "N 2p": 6, "C 2p": 1, "the rest": 5}, "shares_of_the_lowest_empty_state_percent": {"C 2p": 76, "O 2p": 16, "H 1s": 2, "the rest": 5}}, "ground_state": {"method": "r²SCAN+rVV10", "program": "our DFT code", "energy_above_hull_meV_per_atom": 236, "magnetic_order": "none"}, "notes_on_the_results": {"notes": ["The remaining notes are on the crystal's structure and ground state.", "Its volume ends 6% smaller than in the measured structure from which it began. The calculation leaves out thermal and zero-point expansion."]}, "run_times": {"this_property": ["Our DFT code, r²SCAN+rVV10 single point with density of states (72 atoms, 63 k-points, 300-point k-mesh for the density of states): 3.4 min on 16 vCPUs (AMD EPYC)."]}}